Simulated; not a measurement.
{"material": "amorphous Mg₀.₈B₀.₂O₁.₁ on GaN", "family": "amorphous insulators on GaN and silicon carbide", "design": {"channel": "GaN", "host": "Mg", "guest": "B", "share": 0.2, "nitrogen": 0}, "what": "one periodic stack of amorphous Mg₀.₈B₀.₂O₁.₁ and GaN(0001), with two interfaces", "formula": "Ga120Mg56B14H18N120O86", "method": "Quenched from the melt with the learned potential PET-MAD, and partly relaxed in r²SCAN with the channel's inner planes held. The barriers use this stack's line-up, HSE06 edges for the channel, and dielectric-dependent PBE0 edges for the vibrating glass. The channel is two mirrored halves, whose backs are capped with hydrogen and face each other across a gap.", "check_against_measurements": {"summary": "Barriers for holes were compared with 18 photoemission values from three groups, mostly of simple oxides on GaN. A change of insulator within one group's values was 0.63 eV off, against 1.03 eV for predicting no change, but among the metal oxides alone it was hardly better than predicting no change. Barriers for electrons failed the same check (1.6 eV off, no better than no change), and oxynitrides, the interface's own dipole and the other properties are unchecked.", "properties": {"barrier for holes": {"bar": "missed, with an error in a change of 0.63 eV, where 0.5 was allowed and predicting no change gives 1.03", "least_change_taken_as_resolved": "0.65 eV"}}, "failed": {"barrier for electrons": "an error in a change of 1.63 eV, against a bar of 0.50 and 1.60 for predicting no change"}}, "known_limit": "Against 12 measured cases on GaN and SiC, ten of this method's conduction edges were within about 0.8 eV, as often high as low. MgO's was about 3 eV too low, and that of an oxide of Al and Ti 1.5 eV too high. So a change in the barrier for electrons between insulators was no better than predicting none.", "caveats": ["By our own rule, a cell is partly crystallised if its cations' strongest Bragg peak is over half a perfect crystal's. Glassy ones have 0.15 to 0.4 of it, and some lie between.", "The hybrid's gaps of these glasses can miss those of real films by about 2 eV either way. Silica's is 9.9 eV against a measured 8.9 (Afanas'ev and Stesmans, 2000), and MgO's barriers on GaN are 2.3 eV for holes and 0.1 for electrons, against a measured 1.2 and 2.8 (Supardan and colleagues, 2019)."], "why_null": "On GaN, this method put the conduction edge about 3 eV too low for MgO, and 1.5 eV too high for an oxide of Al and Ti, so it gives no barrier for electrons for insulators like those.", "against_photoemission": "This very pair wasn't compared. In the check's MgO on GaN, the insulator's conduction edge over the channel's valence edge is 2.91 eV below one group's measured value, and the barrier for holes is 1.12 eV above one group's measured value. This design may miss by another amount.", "quench_ps": 13.8, "partly_crystallised": false, "strongest_bragg_peak_of_the_cations": 0.203, "barriers_ev": {"electrons": null, "holes": 2.382}, "r2scan_gap_at_one_k_point_ev": 2.358, "largest_force_left_ev_angstrom": 0.194, "structure_from_learned_potential": {"lattice_angstrom": [[9.567, 5.524, 0.0], [-9.567, 5.524, 0.0], [0.0, 0.0, 48.329]], "sites_fractional": [["Ga", 0.003, 0.5031, 0.5812], ["Ga", 0.1705, 0.8372, 0.5808], ["Ga", 0.0046, 0.0045, 0.5781], ["Ga", 0.1602, 0.3255, 0.5804], ["Ga", 0.3367, 0.6651, 0.5796], ["Ga", 0.3376, 0.1698, 0.5828], ["Ga", 0.4959, 0.5006, 0.5805], ["Ga", 0.6717, 0.8354, 0.5813], ["Ga", 0.504, 0.001, 0.5798], ["Ga", 0.6681, 0.3335, 0.5815], ["Ga", 0.8304, 0.664, 0.5801], ["Ga", 0.8319, 0.1703, 0.5802], ["N", 0.1714, 0.6703, 0.5676], ["N", 0.3363, 0.0033, 0.5678], ["N", 0.1727, 0.1682, 0.5669], ["N", 0.3266, 0.4942, 0.5674], ["N", 0.5033, 0.8327, 0.5673], ["N", 0.5005, 0.3364, 0.568], ["N", 0.6642, 0.6655, 0.5675], ["N", 0.8367, 0.0038, 0.5668], ["N", 0.6655, 0.168, 0.5663], ["N", 0.8348, 0.5002, 0.5673], ["N", 0.0004, 0.8334, 0.5677], ["N", 0.001, 0.3358, 0.5672], ["Ga", 0.1671, 0.667, 0.5271], ["Ga", 0.3338, 0.0009, 0.5273], ["Ga", 0.1685, 0.1675, 0.5266], ["Ga", 0.3322, 0.4989, 0.5268], ["Ga", 0.5008, 0.8335, 0.5269], ["Ga", 0.5, 0.3334, 0.5275], ["Ga", 0.6662, 0.6665, 0.527], ["Ga", 0.8333, 0.0006, 0.5267], ["Ga", 0.6666, 0.1672, 0.5266], ["Ga", 0.8333, 0.4994, 0.5271], ["Ga", 0.0002, 0.833, 0.5269], ["Ga", 0.0001, 0.3338, 0.527], ["N", 0.0, 0.5, 0.5136], ["N", 0.1667, 0.8333, 0.5136], ["N", 0.0, 0.0, 0.5136], ["N", 0.1667, 0.3333, 0.5136], ["N", 0.3333, 0.6667, 0.5136], ["N", 0.3333, 0.1667, 0.5136], ["N", 0.5, 0.5, 0.5136], ["N", 0.6667, 0.8333, 0.5136], ["N", 0.5, 0.0, 0.5136], ["N", 0.6667, 0.3333, 0.5136], ["N", 0.8333, 0.6667, 0.5136], ["N", 0.8333, 0.1667, 0.5136], ["Ga", 0.0, 0.5, 0.4731], ["Ga", 0.1667, 0.8333, 0.4731], ["Ga", 0.0, 0.0, 0.4731], ["Ga", 0.1667, 0.3333, 0.4731], ["Ga", 0.3333, 0.6667, 0.4731], ["Ga", 0.3333, 0.1667, 0.4731], ["Ga", 0.5, 0.5, 0.4731], ["Ga", 0.6667, 0.8333, 0.4731], ["Ga", 0.5, 0.0, 0.4731], ["Ga", 0.6667, 0.3333, 0.4731], ["Ga", 0.8333, 0.6667, 0.4731], ["Ga", 0.8333, 0.1667, 0.4731], ["N", 0.1667, 0.6667, 0.4598], ["N", 0.3333, 1.0, 0.4598], ["N", 0.1667, 0.1667, 0.4598], ["N", 0.3333, 0.5, 0.4598], ["N", 0.5, 0.8333, 0.4598], ["N", 0.5, 0.3333, 0.4598], ["N", 0.6667, 0.6667, 0.4598], ["N", 0.8333, 1.0, 0.4598], ["N", 0.6667, 0.1667, 0.4598], ["N", 0.8333, 0.5, 0.4598], ["N", 0.0, 0.8333, 0.4598], ["N", 1.0, 0.3333, 0.4598], ["Ga", 0.1667, 0.6667, 0.4193], ["Ga", 0.3333, 1.0, 0.4193], ["Ga", 0.1667, 0.1667, 0.4193], ["Ga", 0.3333, 0.5, 0.4193], ["Ga", 0.5, 0.8333, 0.4193], ["Ga", 0.5, 0.3333, 0.4193], ["Ga", 0.6667, 0.6667, 0.4193], ["Ga", 0.8333, 1.0, 0.4193], ["Ga", 0.6667, 0.1667, 0.4193], ["Ga", 0.8333, 0.5, 0.4193], ["Ga", 0.0, 0.8333, 0.4193], ["Ga", 1.0, 0.3333, 0.4193], ["N", 0.0, 0.5, 0.4061], ["N", 0.1667, 0.8333, 0.4061], ["N", 0.0, 0.0, 0.4061], ["N", 0.1667, 0.3333, 0.4061], ["N", 0.3333, 0.6667, 0.4061], ["N", 0.3333, 0.1667, 0.4061], ["N", 0.5, 0.5, 0.4061], ["N", 0.6667, 0.8333, 0.4061], ["N", 0.5, 0.0, 0.4061], ["N", 0.6667, 0.3333, 0.4061], ["N", 0.8333, 0.6667, 0.4061], ["N", 0.8333, 0.1667, 0.4061], ["Ga", 0.0, 0.5, 0.3656], ["Ga", 0.1667, 0.8333, 0.3656], ["Ga", 0.0, 0.0, 0.3656], ["Ga", 0.1667, 0.3333, 0.3656], ["Ga", 0.3333, 0.6667, 0.3656], ["Ga", 0.3333, 0.1667, 0.3656], ["Ga", 0.5, 0.5, 0.3656], ["Ga", 0.6667, 0.8333, 0.3656], ["Ga", 0.5, 0.0, 0.3656], ["Ga", 0.6667, 0.3333, 0.3656], ["Ga", 0.8333, 0.6667, 0.3656], ["Ga", 0.8333, 0.1667, 0.3656], ["N", 0.1667, 0.6667, 0.3523], ["N", 0.3333, 1.0, 0.3523], ["N", 0.1667, 0.1667, 0.3523], ["N", 0.3333, 0.5, 0.3523], ["N", 0.5, 0.8333, 0.3523], ["N", 0.5, 0.3333, 0.3523], ["N", 0.6667, 0.6667, 0.3523], ["N", 0.8333, 1.0, 0.3523], ["N", 0.6667, 0.1667, 0.3523], ["N", 0.8333, 0.5, 0.3523], ["N", 0.0, 0.8333, 0.3523], ["N", 1.0, 0.3333, 0.3523], ["H", 0.3333, 1.0, 0.3312], ["H", 0.1667, 0.1667, 0.3312], ["H", 0.3333, 0.5, 0.3312], ["H", 0.5, 0.8333, 0.3312], ["H", 0.6667, 0.6667, 0.3312], ["H", 0.6667, 0.1667, 0.3312], ["H", 0.8333, 0.5, 0.3312], ["H", 0.0, 0.8333, 0.3312], ["H", 1.0, 0.3333, 0.3312], ["Ga", 0.0005, 0.5019, 0.0018], ["Ga", 0.1696, 0.833, 0.0007], ["Ga", 0.0041, 0.0009, 1.0], ["Ga", 0.1616, 0.3311, 0.9983], ["Ga", 0.3349, 0.6653, 0.9983], ["Ga", 0.3356, 0.1675, 0.0005], ["Ga", 0.4979, 0.4967, 0.9998], ["Ga", 0.6639, 0.832, 0.0013], ["Ga", 0.5016, 0.0004, 0.9987], ["Ga", 0.6656, 0.3378, 0.9993], ["Ga", 0.8343, 0.6689, 0.0012], ["Ga", 0.8318, 0.1716, 0.9993], ["N", 0.1709, 0.6671, 0.0133], ["N", 0.335, 0.0003, 0.0134], ["N", 0.1673, 0.1684, 0.0128], ["N", 0.3299, 0.4975, 0.0122], ["N", 0.4981, 0.8317, 0.0131], ["N", 0.4984, 0.3337, 0.0141], ["N", 0.6645, 0.6655, 0.0134], ["N", 0.834, 0.0013, 0.0122], ["N", 0.6653, 0.169, 0.0125], ["N", 0.8344, 0.5026, 0.0141], ["N", 0.003, 0.8352, 0.0136], ["N", 0.9993, 0.3335, 0.0135], ["Ga", 0.1679, 0.6669, 0.0537], ["Ga", 0.3341, 0.0003, 0.0536], ["Ga", 0.1671, 0.1674, 0.0534], ["Ga", 0.3327, 0.4996, 0.053], ["Ga", 0.4991, 0.8331, 0.0535], ["Ga", 0.5001, 0.3335, 0.0539], ["Ga", 0.6661, 0.6661, 0.0538], ["Ga", 0.8338, 0.0006, 0.0532], ["Ga", 0.6663, 0.167, 0.0531], ["Ga", 0.8331, 0.4999, 0.054], ["Ga", 0.0006, 0.8338, 0.0539], ["Ga", 0.0002, 0.333, 0.0537], ["N", 0.0, 0.5, 0.067], ["N", 0.1667, 0.8333, 0.067], ["N", 0.0, 0.0, 0.067], ["N", 0.1667, 0.3333, 0.067], ["N", 0.3333, 0.6667, 0.067], ["N", 0.3333, 0.1667, 0.067], ["N", 0.5, 0.5, 0.067], ["N", 0.6667, 0.8333, 0.067], ["N", 0.5, 0.0, 0.067], ["N", 0.6667, 0.3333, 0.067], ["N", 0.8333, 0.6667, 0.067], ["N", 0.8333, 0.1667, 0.067], ["Ga", 0.0, 0.5, 0.1075], ["Ga", 0.1667, 0.8333, 0.1075], ["Ga", 0.0, 0.0, 0.1075], ["Ga", 0.1667, 0.3333, 0.1075], ["Ga", 0.3333, 0.6667, 0.1075], ["Ga", 0.3333, 0.1667, 0.1075], ["Ga", 0.5, 0.5, 0.1075], ["Ga", 0.6667, 0.8333, 0.1075], ["Ga", 0.5, 0.0, 0.1075], ["Ga", 0.6667, 0.3333, 0.1075], ["Ga", 0.8333, 0.6667, 0.1075], ["Ga", 0.8333, 0.1667, 0.1075], ["N", 0.1667, 0.6667, 0.1207], ["N", 0.3333, 1.0, 0.1207], ["N", 0.1667, 0.1667, 0.1207], ["N", 0.3333, 0.5, 0.1207], ["N", 0.5, 0.8333, 0.1207], ["N", 0.5, 0.3333, 0.1207], ["N", 0.6667, 0.6667, 0.1207], ["N", 0.8333, 1.0, 0.1207], ["N", 0.6667, 0.1667, 0.1207], ["N", 0.8333, 0.5, 0.1207], ["N", 0.0, 0.8333, 0.1207], ["N", 1.0, 0.3333, 0.1207], ["Ga", 0.1667, 0.6667, 0.1612], ["Ga", 0.3333, 1.0, 0.1612], ["Ga", 0.1667, 0.1667, 0.1612], ["Ga", 0.3333, 0.5, 0.1612], ["Ga", 0.5, 0.8333, 0.1612], ["Ga", 0.5, 0.3333, 0.1612], ["Ga", 0.6667, 0.6667, 0.1612], ["Ga", 0.8333, 1.0, 0.1612], ["Ga", 0.6667, 0.1667, 0.1612], ["Ga", 0.8333, 0.5, 0.1612], ["Ga", 0.0, 0.8333, 0.1612], ["Ga", 1.0, 0.3333, 0.1612], ["N", 0.0, 0.5, 0.1745], ["N", 0.1667, 0.8333, 0.1745], ["N", 0.0, 0.0, 0.1745], ["N", 0.1667, 0.3333, 0.1745], ["N", 0.3333, 0.6667, 0.1745], ["N", 0.3333, 0.1667, 0.1745], ["N", 0.5, 0.5, 0.1745], ["N", 0.6667, 0.8333, 0.1745], ["N", 0.5, 0.0, 0.1745], ["N", 0.6667, 0.3333, 0.1745], ["N", 0.8333, 0.6667, 0.1745], ["N", 0.8333, 0.1667, 0.1745], ["Ga", 0.0, 0.5, 0.215], ["Ga", 0.1667, 0.8333, 0.215], ["Ga", 0.0, 0.0, 0.215], ["Ga", 0.1667, 0.3333, 0.215], ["Ga", 0.3333, 0.6667, 0.215], ["Ga", 0.3333, 0.1667, 0.215], ["Ga", 0.5, 0.5, 0.215], ["Ga", 0.6667, 0.8333, 0.215], ["Ga", 0.5, 0.0, 0.215], ["Ga", 0.6667, 0.3333, 0.215], ["Ga", 0.8333, 0.6667, 0.215], ["Ga", 0.8333, 0.1667, 0.215], ["N", 0.1667, 0.6667, 0.2282], ["N", 0.3333, 1.0, 0.2282], ["N", 0.1667, 0.1667, 0.2282], ["N", 0.3333, 0.5, 0.2282], ["N", 0.5, 0.8333, 0.2282], ["N", 0.5, 0.3333, 0.2282], ["N", 0.6667, 0.6667, 0.2282], ["N", 0.8333, 1.0, 0.2282], ["N", 0.6667, 0.1667, 0.2282], ["N", 0.8333, 0.5, 0.2282], ["N", 0.0, 0.8333, 0.2282], ["N", 1.0, 0.3333, 0.2282], ["H", 0.3333, 1.0, 0.2493], ["H", 0.1667, 0.1667, 0.2493], ["H", 0.3333, 0.5, 0.2493], ["H", 0.5, 0.8333, 0.2493], ["H", 0.6667, 0.6667, 0.2493], ["H", 0.6667, 0.1667, 0.2493], ["H", 0.8333, 0.5, 0.2493], ["H", 0.0, 0.8333, 0.2493], ["H", 1.0, 0.3333, 0.2493], ["O", 0.8383, 0.3737, 0.9173], ["Mg", 0.5035, 0.8331, 0.943], ["O", 0.1722, 0.8269, 0.9622], ["B", 0.7133, 0.2833, 0.9042], ["Mg", 0.4961, 0.3272, 0.9413], ["O", 0.0438, 0.4951, 0.7904], ["O", 0.3777, 0.9366, 0.71], ["B", 0.6029, 0.7413, 0.8927], ["Mg", 0.5487, 0.2495, 0.6978], ["Mg", 0.7727, 0.8224, 0.8375], ["O", 0.2182, 0.4158, 0.8205], ["B", 0.5496, 0.0547, 0.7714], ["Mg", 0.8303, 0.3585, 0.8543], ["O", 0.7498, 0.6463, 0.8211], ["Mg", 0.0169, 0.8361, 0.9436], ["Mg", 0.5028, 0.0951, 0.8845], ["O", 0.2492, 0.6151, 0.7214], ["O", 0.4875, 0.3952, 0.7872], ["O", 0.7691, 0.7177, 0.6843], ["O", 0.2914, 0.7664, 0.6726], ["O", 0.6575, 0.1447, 0.7883], ["Mg", 0.6472, 0.4665, 0.8429], ["Mg", 0.3432, 0.8307, 0.6341], ["Mg", 0.2874, 0.9544, 0.8351], ["O", 0.0143, 0.5141, 0.619], ["O", 0.005, 0.0013, 0.9608], ["O", 0.2118, 0.9818, 0.8701], ["Mg", 0.686, 0.0067, 0.6339], ["Mg", 0.5158, 0.8452, 0.8538], ["B", 0.2455, 0.1951, 0.7007], ["O", 0.2046, 0.7595, 0.7505], ["Mg", 0.0531, 0.1228, 0.7473], ["O", 0.1487, 0.993, 0.9175], ["O", 0.6726, 0.69, 0.9086], ["O", 0.4486, 0.4067, 0.8497], ["B", 0.0354, 0.1431, 0.6308], ["O", 0.3635, 0.0019, 0.6633], ["O", 0.2463, 0.1749, 0.6731], ["O", 0.5856, 0.7796, 0.7256], ["Mg", 0.2218, 0.5631, 0.6814], ["O", 0.6705, 0.1775, 0.6827], ["O", 0.0709, 0.4811, 0.8657], ["O", 0.5838, 0.2652, 0.9099], ["O", 0.8242, 0.1813, 0.6174], ["O", 0.5476, 0.9317, 0.7633], ["Mg", 0.3239, 0.4746, 0.9422], ["Mg", 0.3372, 0.3114, 0.8149], ["O", 0.2021, 0.2483, 0.7734], ["B", 0.1744, 0.5082, 0.8865], ["O", 0.715, 0.4239, 0.7129], ["B", 0.9554, 0.859, 0.7507], ["Mg", 0.7558, 0.0066, 0.7486], ["O", 0.4885, 0.9794, 0.9612], ["O", 0.8781, 0.59, 0.668], ["Mg", 0.6524, 0.1177, 0.8303], ["Mg", 0.1641, 0.6595, 0.9454], ["O", 0.1483, 0.3248, 0.9593], ["Mg", 0.3359, 0.9982, 0.947], ["Mg", 0.537, 0.8029, 0.7959], ["O", 0.5928, 0.696, 0.771], ["Mg", 0.6646, 0.6668, 0.949], ["O", 0.1211, 0.7527, 0.8197], ["O", 0.9173, 0.1524, 0.7701], ["O", 0.8376, 0.6852, 0.963], ["Mg", 0.9383, 0.704, 0.8383], ["Mg", 0.8415, 0.5156, 0.9472], ["O", 0.2947, 0.5142, 0.88], ["O", 0.8011, 0.0896, 0.7096], ["O", 0.6795, 0.9341, 0.8231], ["O", 0.4963, 0.5038, 0.9614], ["O", 0.7032, 0.8548, 0.6185], ["O", 0.3433, 0.9659, 0.9073], ["Mg", 0.9804, 0.3435, 0.944], ["Mg", 0.3847, 0.349, 0.7523], ["O", 0.3365, 0.5117, 0.6574], ["Mg", 0.1339, 0.0564, 0.7949], ["B", 0.1511, 0.6433, 0.7324], ["O", 0.3379, 0.329, 0.9199], ["O", 0.6762, 0.3143, 0.828], ["B", 0.7034, 0.0772, 0.6884], ["O", 0.8425, 0.1714, 0.9612], ["Mg", 0.6233, 0.5254, 0.6986], ["Mg", 0.9955, 0.2183, 0.6897], ["Mg", 0.0593, 0.0189, 0.8587], ["O", 0.8313, 0.6661, 0.6185], ["O", 0.9095, 0.8278, 0.8641], ["O", 0.1771, 0.8378, 0.6194], ["Mg", 0.8871, 0.4486, 0.6934], ["B", 0.5677, 0.6705, 0.7431], ["Mg", 0.6713, 0.57, 0.7852], ["Mg", 0.0676, 0.309, 0.8475], ["O", 0.3414, 0.1706, 0.6212], ["O", 0.5943, 0.7216, 0.864], ["B", 0.8853, 0.718, 0.6733], ["O", 0.8812, 0.9146, 0.7376], ["O", 0.0016, 0.5075, 0.9637], ["O", 0.7181, 0.2087, 0.8811], ["Mg", 0.0608, 0.6844, 0.7809], ["Mg", 0.701, 0.4892, 0.6409], ["B", 0.3865, 0.5647, 0.6318], ["Mg", 0.8612, 0.8506, 0.6335], ["Mg", 0.3696, 0.3356, 0.6479], ["Mg", 0.1849, 0.1661, 0.9409], ["O", 0.5464, 0.3856, 0.6684], ["Mg", 0.8322, 0.5285, 0.7431], ["O", 0.3013, 0.1137, 0.8147], ["O", 0.4541, 0.0905, 0.7637], ["O", 0.3356, 0.659, 0.9585], ["Mg", 0.9732, 0.5391, 0.895], ["O", 0.6661, 0.3766, 0.9631], ["O", 0.6645, 0.8342, 0.9619], ["Mg", 0.7451, 0.8725, 0.6994], ["O", 0.1376, 0.2093, 0.7123], ["O", 0.137, 0.5262, 0.913], ["Mg", 0.8633, 0.0801, 0.8082], ["O", 0.7501, 0.4416, 0.7766], ["O", 0.841, 0.5387, 0.8658], ["O", 0.1195, 0.2052, 0.8701], ["O", 0.5454, 0.8164, 0.9032], ["O", 0.6516, 0.3289, 0.6188], ["Mg", 0.8376, 0.3509, 0.7959], ["Mg", 0.4047, 0.5568, 0.8448], ["O", 0.3522, 0.2055, 0.7189], ["O", 0.3929, 0.7085, 0.8246], ["O", 0.6597, 0.9568, 0.6734], ["O", 0.1162, 0.2771, 0.6194], ["B", 0.2301, 0.977, 0.8978], ["O", 0.9929, 0.8363, 0.6619], ["Mg", 0.3103, 0.3316, 0.8812], ["Mg", 0.2849, 0.9838, 0.7407], ["Mg", 0.8352, 0.0028, 0.9536], ["O", 0.4754, 0.9962, 0.8492], ["Mg", 0.9778, 0.3404, 0.6364], ["Mg", 0.5069, 0.1566, 0.6366], ["O", 0.9744, 0.9989, 0.8194], ["Mg", 0.8338, 0.687, 0.8915], ["O", 0.3401, 0.1639, 0.9624], ["O", 0.0109, 0.5666, 0.7262], ["O", 0.0969, 0.962, 0.7568], ["O", 0.5108, 0.994, 0.6183], ["Mg", 0.1841, 0.5958, 0.8216], ["Mg", 0.5621, 0.2704, 0.7914], ["B", 0.3437, 0.9015, 0.6827], ["O", 0.8838, 0.2479, 0.828], ["O", 0.9069, 0.7238, 0.7587], ["O", 0.4584, 0.5041, 0.6189], ["O", 0.526, 0.5394, 0.7322], ["Mg", 0.0076, 0.674, 0.6343], ["O", 0.9608, 0.672, 0.9181], ["O", 0.0209, 0.3991, 0.6766], ["Mg", 0.1026, 0.3483, 0.7859], ["Mg", 0.1957, 0.0077, 0.6454], ["Mg", 0.4141, 0.8031, 0.731], ["O", 0.3611, 0.6632, 0.6188], ["O", 0.9666, 0.1216, 0.6549], ["O", 0.0266, 0.0241, 0.6178]]}, "structure_after_r2scan": {"lattice_angstrom": [[9.567, 5.524, 0.0], [-9.567, 5.524, 0.0], [0.0, 0.0, 48.329]], "sites_fractional": [["Ga", 0.0004, 0.5035, 0.5814], ["Ga", 0.1656, 0.835, 0.581], ["Ga", 0.002, 0.0016, 0.5784], ["Ga", 0.1555, 0.3222, 0.5807], ["Ga", 0.3338, 0.6638, 0.5794], ["Ga", 0.3361, 0.1685, 0.5826], ["Ga", 0.4917, 0.499, 0.5806], ["Ga", 0.6688, 0.8342, 0.5819], ["Ga", 0.501, 0.9992, 0.5804], ["Ga", 0.6655, 0.3322, 0.5814], ["Ga", 0.8263, 0.6617, 0.5805], ["Ga", 0.8273, 0.1679, 0.5802], ["N", 0.169, 0.6696, 0.5677], ["N", 0.3332, 0.0009, 0.568], ["N", 0.1697, 0.1663, 0.5671], ["N", 0.3226, 0.4921, 0.5675], ["N", 0.5011, 0.8317, 0.5675], ["N", 0.4981, 0.336, 0.568], ["N", 0.6605, 0.6643, 0.5678], ["N", 0.8347, 0.0023, 0.5672], ["N", 0.6616, 0.166, 0.5664], ["N", 0.8321, 0.4992, 0.5674], ["N", 0.9964, 0.8309, 0.5677], ["N", 0.9977, 0.3346, 0.5676], ["Ga", 0.1668, 0.6671, 0.5271], ["Ga", 0.3336, 0.0006, 0.5274], ["Ga", 0.1682, 0.1673, 0.5267], ["Ga", 0.3317, 0.4985, 0.5268], ["Ga", 0.5008, 0.8338, 0.527], ["Ga", 0.4998, 0.3335, 0.5275], ["Ga", 0.6658, 0.6665, 0.5272], ["Ga", 0.833, 0.0004, 0.5269], ["Ga", 0.6659, 0.1668, 0.5267], ["Ga", 0.833, 0.4994, 0.5272], ["Ga", 0.9996, 0.8326, 0.5269], ["Ga", 0.9997, 0.3338, 0.5271], ["N", 0.0, 0.5, 0.5136], ["N", 0.1667, 0.8333, 0.5136], ["N", 0.0, 0.0, 0.5136], ["N", 0.1667, 0.3333, 0.5136], ["N", 0.3333, 0.6667, 0.5136], ["N", 0.3333, 0.1667, 0.5136], ["N", 0.5, 0.5, 0.5136], ["N", 0.6667, 0.8333, 0.5136], ["N", 0.5, 0.0, 0.5136], ["N", 0.6667, 0.3333, 0.5136], ["N", 0.8333, 0.6667, 0.5136], ["N", 0.8333, 0.1667, 0.5136], ["Ga", 0.0, 0.5, 0.4731], ["Ga", 0.1667, 0.8333, 0.4731], ["Ga", 0.0, 0.0, 0.4731], ["Ga", 0.1667, 0.3333, 0.4731], ["Ga", 0.3333, 0.6667, 0.4731], ["Ga", 0.3333, 0.1667, 0.4731], ["Ga", 0.5, 0.5, 0.4731], ["Ga", 0.6667, 0.8333, 0.4731], ["Ga", 0.5, 0.0, 0.4731], ["Ga", 0.6667, 0.3333, 0.4731], ["Ga", 0.8333, 0.6667, 0.4731], ["Ga", 0.8333, 0.1667, 0.4731], ["N", 0.1667, 0.6667, 0.4598], ["N", 0.3333, 1.0, 0.4598], ["N", 0.1667, 0.1667, 0.4598], ["N", 0.3333, 0.5, 0.4598], ["N", 0.5, 0.8333, 0.4598], ["N", 0.5, 0.3333, 0.4598], ["N", 0.6667, 0.6667, 0.4598], ["N", 0.8333, 1.0, 0.4598], ["N", 0.6667, 0.1667, 0.4598], ["N", 0.8333, 0.5, 0.4598], ["N", 0.0, 0.8333, 0.4598], ["N", 1.0, 0.3333, 0.4598], ["Ga", 0.1667, 0.6667, 0.4193], ["Ga", 0.3333, 1.0, 0.4193], ["Ga", 0.1667, 0.1667, 0.4193], ["Ga", 0.3333, 0.5, 0.4193], ["Ga", 0.5, 0.8333, 0.4193], ["Ga", 0.5, 0.3333, 0.4193], ["Ga", 0.6667, 0.6667, 0.4193], ["Ga", 0.8333, 1.0, 0.4193], ["Ga", 0.6667, 0.1667, 0.4193], ["Ga", 0.8333, 0.5, 0.4193], ["Ga", 0.0, 0.8333, 0.4193], ["Ga", 1.0, 0.3333, 0.4193], ["N", 0.0, 0.5, 0.4061], ["N", 0.1667, 0.8333, 0.4061], ["N", 0.0, 0.0, 0.4061], ["N", 0.1667, 0.3333, 0.4061], ["N", 0.3333, 0.6667, 0.4061], ["N", 0.3333, 0.1667, 0.4061], ["N", 0.5, 0.5, 0.4061], ["N", 0.6667, 0.8333, 0.4061], ["N", 0.5, 0.0, 0.4061], ["N", 0.6667, 0.3333, 0.4061], ["N", 0.8333, 0.6667, 0.4061], ["N", 0.8333, 0.1667, 0.4061], ["Ga", 0.0, 0.5, 0.3656], ["Ga", 0.1667, 0.8333, 0.3656], ["Ga", 0.0, 0.0, 0.3656], ["Ga", 0.1667, 0.3333, 0.3656], ["Ga", 0.3333, 0.6667, 0.3656], ["Ga", 0.3333, 0.1667, 0.3656], ["Ga", 0.5, 0.5, 0.3656], ["Ga", 0.6667, 0.8333, 0.3656], ["Ga", 0.5, 0.0, 0.3656], ["Ga", 0.6667, 0.3333, 0.3656], ["Ga", 0.8333, 0.6667, 0.3656], ["Ga", 0.8333, 0.1667, 0.3656], ["N", 0.1667, 0.6667, 0.3523], ["N", 0.3333, 1.0, 0.3523], ["N", 0.1667, 0.1667, 0.3523], ["N", 0.3333, 0.5, 0.3523], ["N", 0.5, 0.8333, 0.3523], ["N", 0.5, 0.3333, 0.3523], ["N", 0.6667, 0.6667, 0.3523], ["N", 0.8333, 1.0, 0.3523], ["N", 0.6667, 0.1667, 0.3523], ["N", 0.8333, 0.5, 0.3523], ["N", 0.0, 0.8333, 0.3523], ["N", 1.0, 0.3333, 0.3523], ["H", 0.3333, 1.0, 0.3312], ["H", 0.1667, 0.1667, 0.3312], ["H", 0.3333, 0.5, 0.3312], ["H", 0.5, 0.8333, 0.3312], ["H", 0.6667, 0.6667, 0.3312], ["H", 0.6667, 0.1667, 0.3312], ["H", 0.8333, 0.5, 0.3312], ["H", 0.0, 0.8333, 0.3312], ["H", 1.0, 0.3333, 0.3312], ["Ga", 0.0019, 0.501, 0.0016], ["Ga", 0.1709, 0.8316, 0.0009], ["Ga", 0.0052, 0.0, 0.9999], ["Ga", 0.1628, 0.3303, 0.9982], ["Ga", 0.336, 0.6648, 0.998], ["Ga", 0.3373, 0.1667, 0.0009], ["Ga", 0.4996, 0.4969, 0.9994], ["Ga", 0.6649, 0.8315, 0.0011], ["Ga", 0.5026, 0.9995, 0.9988], ["Ga", 0.667, 0.3376, 0.999], ["Ga", 0.8357, 0.668, 0.0008], ["Ga", 0.8331, 0.171, 0.9992], ["N", 0.1721, 0.6658, 0.0133], ["N", 0.336, 0.9992, 0.0136], ["N", 0.1683, 0.1676, 0.0127], ["N", 0.3316, 0.4972, 0.012], ["N", 0.4992, 0.8308, 0.013], ["N", 0.5003, 0.3341, 0.0139], ["N", 0.6665, 0.6655, 0.0131], ["N", 0.8352, 0.0007, 0.0121], ["N", 0.6667, 0.1688, 0.0124], ["N", 0.8359, 0.5023, 0.0139], ["N", 0.004, 0.8344, 0.0134], ["N", 0.0005, 0.3329, 0.0134], ["Ga", 0.168, 0.6666, 0.0536], ["Ga", 0.3342, 0.0001, 0.0536], ["Ga", 0.1671, 0.1674, 0.0533], ["Ga", 0.3328, 0.4997, 0.0528], ["Ga", 0.4991, 0.8328, 0.0534], ["Ga", 0.5004, 0.3337, 0.0537], ["Ga", 0.6663, 0.6661, 0.0536], ["Ga", 0.8338, 0.0005, 0.0532], ["Ga", 0.6664, 0.1671, 0.053], ["Ga", 0.8333, 0.4999, 0.0538], ["Ga", 0.0006, 0.8336, 0.0537], ["Ga", 0.0003, 0.333, 0.0536], ["N", 0.0, 0.5, 0.067], ["N", 0.1667, 0.8333, 0.067], ["N", 0.0, 0.0, 0.067], ["N", 0.1667, 0.3333, 0.067], ["N", 0.3333, 0.6667, 0.067], ["N", 0.3333, 0.1667, 0.067], ["N", 0.5, 0.5, 0.067], ["N", 0.6667, 0.8333, 0.067], ["N", 0.5, 0.0, 0.067], ["N", 0.6667, 0.3333, 0.067], ["N", 0.8333, 0.6667, 0.067], ["N", 0.8333, 0.1667, 0.067], ["Ga", 0.0, 0.5, 0.1075], ["Ga", 0.1667, 0.8333, 0.1075], ["Ga", 0.0, 0.0, 0.1075], ["Ga", 0.1667, 0.3333, 0.1075], ["Ga", 0.3333, 0.6667, 0.1075], ["Ga", 0.3333, 0.1667, 0.1075], ["Ga", 0.5, 0.5, 0.1075], ["Ga", 0.6667, 0.8333, 0.1075], ["Ga", 0.5, 0.0, 0.1075], ["Ga", 0.6667, 0.3333, 0.1075], ["Ga", 0.8333, 0.6667, 0.1075], ["Ga", 0.8333, 0.1667, 0.1075], ["N", 0.1667, 0.6667, 0.1207], ["N", 0.3333, 1.0, 0.1207], ["N", 0.1667, 0.1667, 0.1207], ["N", 0.3333, 0.5, 0.1207], ["N", 0.5, 0.8333, 0.1207], ["N", 0.5, 0.3333, 0.1207], ["N", 0.6667, 0.6667, 0.1207], ["N", 0.8333, 1.0, 0.1207], ["N", 0.6667, 0.1667, 0.1207], ["N", 0.8333, 0.5, 0.1207], ["N", 0.0, 0.8333, 0.1207], ["N", 1.0, 0.3333, 0.1207], ["Ga", 0.1667, 0.6667, 0.1612], ["Ga", 0.3333, 1.0, 0.1612], ["Ga", 0.1667, 0.1667, 0.1612], ["Ga", 0.3333, 0.5, 0.1612], ["Ga", 0.5, 0.8333, 0.1612], ["Ga", 0.5, 0.3333, 0.1612], ["Ga", 0.6667, 0.6667, 0.1612], ["Ga", 0.8333, 1.0, 0.1612], ["Ga", 0.6667, 0.1667, 0.1612], ["Ga", 0.8333, 0.5, 0.1612], ["Ga", 0.0, 0.8333, 0.1612], ["Ga", 1.0, 0.3333, 0.1612], ["N", 0.0, 0.5, 0.1745], ["N", 0.1667, 0.8333, 0.1745], ["N", 0.0, 0.0, 0.1745], ["N", 0.1667, 0.3333, 0.1745], ["N", 0.3333, 0.6667, 0.1745], ["N", 0.3333, 0.1667, 0.1745], ["N", 0.5, 0.5, 0.1745], ["N", 0.6667, 0.8333, 0.1745], ["N", 0.5, 0.0, 0.1745], ["N", 0.6667, 0.3333, 0.1745], ["N", 0.8333, 0.6667, 0.1745], ["N", 0.8333, 0.1667, 0.1745], ["Ga", 0.0, 0.5, 0.215], ["Ga", 0.1667, 0.8333, 0.215], ["Ga", 0.0, 0.0, 0.215], ["Ga", 0.1667, 0.3333, 0.215], ["Ga", 0.3333, 0.6667, 0.215], ["Ga", 0.3333, 0.1667, 0.215], ["Ga", 0.5, 0.5, 0.215], ["Ga", 0.6667, 0.8333, 0.215], ["Ga", 0.5, 0.0, 0.215], ["Ga", 0.6667, 0.3333, 0.215], ["Ga", 0.8333, 0.6667, 0.215], ["Ga", 0.8333, 0.1667, 0.215], ["N", 0.1667, 0.6667, 0.2282], ["N", 0.3333, 1.0, 0.2282], ["N", 0.1667, 0.1667, 0.2282], ["N", 0.3333, 0.5, 0.2282], ["N", 0.5, 0.8333, 0.2282], ["N", 0.5, 0.3333, 0.2282], ["N", 0.6667, 0.6667, 0.2282], ["N", 0.8333, 1.0, 0.2282], ["N", 0.6667, 0.1667, 0.2282], ["N", 0.8333, 0.5, 0.2282], ["N", 0.0, 0.8333, 0.2282], ["N", 1.0, 0.3333, 0.2282], ["H", 0.3333, 1.0, 0.2493], ["H", 0.1667, 0.1667, 0.2493], ["H", 0.3333, 0.5, 0.2493], ["H", 0.5, 0.8333, 0.2493], ["H", 0.6667, 0.6667, 0.2493], ["H", 0.6667, 0.1667, 0.2493], ["H", 0.8333, 0.5, 0.2493], ["H", 0.0, 0.8333, 0.2493], ["H", 1.0, 0.3333, 0.2493], ["O", 0.841, 0.372, 0.9167], ["Mg", 0.5048, 0.833, 0.9423], ["O", 0.1737, 0.8222, 0.9625], ["B", 0.7156, 0.2785, 0.9039], ["Mg", 0.4987, 0.3229, 0.9412], ["O", 0.1051, 0.4957, 0.7899], ["O", 0.3381, 0.9129, 0.7101], ["B", 0.617, 0.7489, 0.892], ["Mg", 0.508, 0.2254, 0.696], ["Mg", 0.7771, 0.8221, 0.8354], ["O", 0.2521, 0.3974, 0.823], ["B", 0.4933, 0.0317, 0.7687], ["Mg", 0.8228, 0.3404, 0.8514], ["O", 0.7377, 0.6358, 0.8192], ["Mg", 0.02, 0.832, 0.9437], ["Mg", 0.5072, 0.088, 0.8841], ["O", 0.2126, 0.596, 0.7201], ["O", 0.5066, 0.3801, 0.7858], ["O", 0.7445, 0.6975, 0.6874], ["O", 0.2621, 0.7536, 0.6711], ["O", 0.6181, 0.1367, 0.7805], ["Mg", 0.6535, 0.4613, 0.844], ["Mg", 0.3319, 0.8253, 0.6338], ["Mg", 0.2736, 0.931, 0.8362], ["O", 0.0087, 0.515, 0.6192], ["O", 0.0062, 0.9981, 0.9605], ["O", 0.2041, 0.9542, 0.8717], ["Mg", 0.6822, 0.0038, 0.6356], ["Mg", 0.5194, 0.8441, 0.8534], ["B", 0.2181, 0.1788, 0.6991], ["O", 0.1485, 0.7285, 0.749], ["Mg", 0.0267, 0.1183, 0.7472], ["O", 0.1622, 0.9882, 0.9193], ["O", 0.6897, 0.7003, 0.9077], ["O", 0.4616, 0.398, 0.8527], ["B", 0.0225, 0.1322, 0.6311], ["O", 0.3488, 0.9958, 0.664], ["O", 0.2228, 0.1666, 0.6711], ["O", 0.5252, 0.7287, 0.7227], ["Mg", 0.1929, 0.5483, 0.6799], ["O", 0.6442, 0.1753, 0.6773], ["O", 0.0912, 0.4846, 0.8637], ["O", 0.5851, 0.2582, 0.9098], ["O", 0.8132, 0.1765, 0.6173], ["O", 0.5084, 0.9153, 0.7608], ["Mg", 0.3262, 0.4712, 0.942], ["Mg", 0.361, 0.2881, 0.8191], ["O", 0.1983, 0.227, 0.7708], ["B", 0.1858, 0.5065, 0.8861], ["O", 0.6733, 0.3914, 0.7169], ["B", 0.8902, 0.8458, 0.7493], ["Mg", 0.7296, 0.0515, 0.7493], ["O", 0.4891, 0.977, 0.9615], ["O", 0.8462, 0.5662, 0.669], ["Mg", 0.623, 0.1038, 0.8236], ["Mg", 0.1652, 0.6567, 0.9444], ["O", 0.151, 0.3232, 0.9593], ["Mg", 0.3362, 0.9948, 0.947], ["Mg", 0.5113, 0.7955, 0.7942], ["O", 0.5165, 0.6548, 0.7701], ["Mg", 0.6689, 0.6674, 0.9482], ["O", 0.1121, 0.7298, 0.8197], ["O", 0.9012, 0.1673, 0.7697], ["O", 0.8406, 0.6823, 0.9624], ["Mg", 0.9306, 0.6903, 0.836], ["Mg", 0.8443, 0.5123, 0.9463], ["O", 0.307, 0.5104, 0.8813], ["O", 0.7793, 0.131, 0.7109], ["O", 0.6662, 0.9359, 0.8186], ["O", 0.5004, 0.5048, 0.9609], ["O", 0.6977, 0.8525, 0.6193], ["O", 0.3508, 0.9542, 0.9076], ["Mg", 0.9837, 0.3412, 0.9435], ["Mg", 0.3849, 0.3044, 0.7519], ["O", 0.3174, 0.5038, 0.6567], ["Mg", 0.1183, 0.042, 0.7928], ["B", 0.1088, 0.6183, 0.7297], ["O", 0.3392, 0.3228, 0.9205], ["O", 0.661, 0.2979, 0.8286], ["B", 0.6861, 0.0871, 0.6884], ["O", 0.8459, 0.1706, 0.9611], ["Mg", 0.5954, 0.5022, 0.6996], ["Mg", 0.9714, 0.2048, 0.6884], ["Mg", 0.0785, 0.0169, 0.8537], ["O", 0.8209, 0.6615, 0.6189], ["O", 0.9171, 0.8239, 0.8605], ["O", 0.1648, 0.8343, 0.6197], ["Mg", 0.8412, 0.4072, 0.6927], ["B", 0.508, 0.6275, 0.7417], ["Mg", 0.6463, 0.5885, 0.7833], ["Mg", 0.0796, 0.302, 0.8457], ["O", 0.34, 0.169, 0.6209], ["O", 0.6079, 0.7293, 0.8631], ["B", 0.8576, 0.6955, 0.6752], ["O", 0.8297, 0.9203, 0.7377], ["O", 0.0041, 0.5049, 0.9633], ["O", 0.7213, 0.2029, 0.8812], ["Mg", 0.0445, 0.6326, 0.783], ["Mg", 0.6813, 0.483, 0.6403], ["B", 0.3744, 0.5597, 0.6317], ["Mg", 0.8547, 0.8474, 0.6349], ["Mg", 0.3523, 0.328, 0.647], ["Mg", 0.1879, 0.1616, 0.9413], ["O", 0.5262, 0.3727, 0.6678], ["Mg", 0.8144, 0.5275, 0.742], ["O", 0.249, 0.0822, 0.8217], ["O", 0.3784, 0.0407, 0.7649], ["O", 0.3372, 0.6572, 0.9581], ["Mg", 0.9769, 0.5322, 0.8932], ["O", 0.6696, 0.3759, 0.9628], ["O", 0.6663, 0.8333, 0.9616], ["Mg", 0.7014, 0.841, 0.7026], ["O", 0.1064, 0.1853, 0.7109], ["O", 0.1392, 0.5207, 0.9119], ["Mg", 0.8583, 0.0779, 0.8071], ["O", 0.8388, 0.4645, 0.7783], ["O", 0.8444, 0.53, 0.8638], ["O", 0.1205, 0.1938, 0.8699], ["O", 0.5552, 0.8197, 0.9026], ["O", 0.6479, 0.3267, 0.6186], ["Mg", 0.9135, 0.3379, 0.7872], ["Mg", 0.4176, 0.5497, 0.846], ["O", 0.3247, 0.1856, 0.7163], ["O", 0.3919, 0.6996, 0.8267], ["O", 0.6538, 0.96, 0.6769], ["O", 0.1029, 0.2671, 0.6201], ["B", 0.234, 0.9622, 0.8989], ["O", 0.968, 0.8128, 0.664], ["Mg", 0.3109, 0.3219, 0.882], ["Mg", 0.2215, 0.9338, 0.7398], ["Mg", 0.8371, 0.0014, 0.9531], ["O", 0.4679, 0.9878, 0.8481], ["Mg", 0.9658, 0.3374, 0.6351], ["Mg", 0.5085, 0.156, 0.6376], ["O", 0.9551, 0.9844, 0.8162], ["Mg", 0.8497, 0.6945, 0.8901], ["O", 0.3436, 0.1615, 0.9629], ["O", 0.9724, 0.5416, 0.7219], ["O", 0.036, 0.9326, 0.7553], ["O", 0.5041, 0.9889, 0.6191], ["Mg", 0.1887, 0.5951, 0.8258], ["Mg", 0.6446, 0.3243, 0.7898], ["B", 0.315, 0.887, 0.6823], ["O", 0.8965, 0.2521, 0.8257], ["O", 0.8165, 0.7046, 0.7545], ["O", 0.4484, 0.4997, 0.6192], ["O", 0.4864, 0.4999, 0.7328], ["Mg", 0.9947, 0.6683, 0.6364], ["O", 0.969, 0.6693, 0.917], ["O", 0.9953, 0.3826, 0.6751], ["Mg", 0.1987, 0.3903, 0.7856], ["Mg", 0.1914, 0.008, 0.6435], ["Mg", 0.3786, 0.7799, 0.73], ["O", 0.3533, 0.6605, 0.6187], ["O", 0.9428, 0.1011, 0.6541], ["O", 0.0237, 0.0167, 0.6183]]}, "definitions": "The barrier for holes is the channel's valence edge less the insulator's, and that for electrons is the insulator's conduction edge less the channel's. By our own rule, the glass's valence edge passes over one filled level for every 20 anions, which in oxides usually puts it 0.2 to 0.7 eV under the highest, and with nitrogen can put it further. Its conduction edge passes over up to as many empty levels that are spread over fewer than ten atoms.", "run_times": ["r²SCAN and HSE06 on the channel's crystal (4 atoms): 11 s on 16 vCPUs (Intel Xeon).", "melt, quench and vibrations of the glass with PET-MAD, 6 runs (126 atoms): 6,034 to 6,308 s each on 4 vCPUs (AMD EPYC).", "r²SCAN relaxation of the glass in the DFT code, 6 runs (126 atoms): 166 to 426 s each on 16 vCPUs (AMD EPYC).", "levels of the glass in the DFT code, once with HSE06 and twice with dielectric-dependent PBE0, 6 runs (126 atoms): 263 to 606 s each on 16 vCPUs (AMD EPYC, Intel Xeon).", "melt and quench of the insulator on the channel with PET-MAD, 10 runs (324 atoms): 1,649 to 8,373 s each on 16 vCPUs (AMD EPYC).", "r²SCAN relaxation of the stack in the DFT code, 10 runs (414 atoms): 363 to 1,148 s each on 16 vCPUs (AMD EPYC, Intel Xeon)."]}